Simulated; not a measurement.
{"formula": "CaYMg2", "space_group": "P4/mmm", "property": "relaxed structure and formation energy", "method": {"name": "r²SCAN", "program": "dft", "known_error": "On alloys and other crystals with few anions or none in our tests, it missed measured formation enthalpies by 0.05 eV per atom and volumes by 1.5% on average. Its competing phases and elements may have used any of our builds. Put on one zero, their energies agreed within 0.13 meV per atom in nine of ten, but about one magnetic run in fifty ended in another state."}, "notes": ["A learned potential took the relaxation's first steps, and DFT finished it. No distortion of lower symmetry was looked for, except any that an order of spins or orbitals brings, so the crystal may be unstable against one.", "The hull is built from a list of measured and predicted phases of these elements, in the same method. Most of those were relaxed by a learned potential and then loosely by DFT, which in a few left the potential's cell as it was.", "In our tests the cohesive energies of 22 transition metals missed by 0.4 eV per atom on average, and a compound carries its elements' errors in proportion.", "The states at the Fermi level are averaged over about 0.1 eV.", "The formation energy is relative to fcc Ca, hcp Y (ferromagnetic in r²SCAN, unlike the real metal; the moments lower that metal by about 40 meV per Y atom) and hcp Mg."], "caution": "Some of these results are doubtful; see the notes after them.", "structure": {"cell": {"a": 3.894, "c": 7.761}, "sites": [["Ca", "1a", 0, 0, 0], ["Y", "1b", 0, 0, 0.5], ["Mg", "2h", 0.5, 0.5, 0.2648]], "relaxed_in": "r²SCAN", "before_relaxation": {"source": "a calculated one from the Alexandria database", "space_group": "P4/mmm", "cell": {"a": 3.891, "c": 7.734}, "sites": [["Ca", "1a", 0, 0, 0], ["Y", "1b", 0, 0, 0.5], ["Mg", "2h", 0.5, 0.5, 0.2649]]}}, "values": {"formation_energy_eV_per_atom": -0.092, "energy_above_hull_meV_per_atom": 13, "cohesive_energy_eV_per_atom": 2.5, "band_gap_eV": 0.0, "states_at_fermi_level_per_eV_per_atom": 0.69, "unenhanced_sommerfeld_coefficient_mJ_per_K2_per_mol_of_atoms": 1.62, "density_g_per_cm3": 2.51, "volume_Å3_per_atom": 29.43, "magnetic_order": "ferromagnetic", "kind_of_order_is_decided_in_this_method": false, "net_moment_μB_per_formula_unit": 0.33, "dimensions_of_bonding": 3, "is_polar": false, "nearest_neighbours_Å": {"Y–Mg": 3.3, "Ca–Mg": 3.44}, "neighbours": {"Ca": "8 Mg at 3.44 Å, 2 Y at 3.88 Å and 4 Ca at 3.89 Å", "Y": "8 Mg at 3.30 Å, 2 Ca at 3.88 Å and 4 Y at 3.89 Å", "Mg": "4 Y at 3.30 Å, 4 Ca at 3.44 Å and 1 Mg at 3.65 Å"}, "lowest_mixture_of_other_formulas": [{"formula": "YMg", "space_group": "Pm-3m", "share_of_atoms": 0.5, "formation_energy_eV_per_atom": -0.112, "structure_is_from": "the Materials Project"}, {"formula": "CaMg2", "space_group": "P6_3/mmc", "share_of_atoms": 0.375, "formation_energy_eV_per_atom": -0.131, "structure_is_from": "the Materials Project"}, {"formula": "Ca", "share_of_atoms": 0.125}], "energy_above_that_mixture_meV_per_atom": 13}, "notes_on_the_results": {"notes": ["The magnetic order is undecided, since the lowest states are too close to rank with confidence. DFT often gives a metal weak moments that the real one lacks, so this one's may not be real."]}, "run_times": {"relaxation_and_ground_state": ["The learned potential PET-MAD, first guess at the structure, which DFT may not use (4 atoms): 9 s on 4 vCPUs (Intel Xeon).", "r²SCAN single point, 12 runs: from 6 s (4 atoms, 294 k-points, light settings) to 19 s (8 atoms, 192 k-points, spin-polarised, light settings) on 4 vCPUs (AMD EPYC), summing to 2.0 min.", "r²SCAN single point, 2 runs (spin-polarised): 14 s (16 atoms, 108 k-points, light settings) and 16 s (8 atoms, 864 k-points) on 16 vCPUs (AMD EPYC).", "r²SCAN relaxation (4 atoms, 300 k-points, spin-polarised, 5 steps): 21 s on 4 vCPUs (AMD EPYC).", "r²SCAN relaxation (4 atoms, 1,728 k-points, spin-polarised, 5 steps): 17 s on 16 vCPUs (AMD EPYC).", "r²SCAN single point with band energies (4 atoms, 1,728 k-points, bands at 175 k-points, spin-polarised): 12 s on 16 vCPUs (AMD EPYC).", "Together these used 26 vCPU-minutes."]}}